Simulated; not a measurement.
{"formula": "K2NaH2Cl", "space_group": "P4/mmm", "property": "band gap", "method": {"name": "HSE06, without phonons or spin–orbit coupling, but for the values that name the coupling", "program": "dft", "known_error": "In our tests on 150 semiconductors to which it gave 1 to 4 eV, HSE06 missed the measured gap by 0.3 eV on average, and was up to about 1 eV too narrow in ionic ones."}, "structure": {"cell": {"a": 4.329, "c": 6.794}, "sites": [["K", "2g", 0, 0, 0.2549], ["Na", "1c", 0.5, 0.5, 0], ["H", "2f", 0, 0.5, 0], ["Cl", "1d", 0.5, 0.5, 0.5]], "relaxed_in": "r²SCAN", "starting_structure": "a calculated one from the Alexandria database"}, "values": {"band_gap_eV": 3.42, "gap_type": "direct", "valence_top_at": "Z", "conduction_bottom_at": "Z", "least_direct_gap_eV": 3.42, "band_gap_with_spin_orbit_eV": 3.42}, "ground_state": {"method": "r²SCAN", "program": "dft", "energy_above_hull_meV_per_atom": 62, "band_gap_eV": 2.95, "magnetic_order": "none"}, "notes_on_the_results": {"notes": ["Spin–orbit coupling doesn't change the gap in r²SCAN on this structure, and so is taken not to change HSE06's."]}, "run_times": {"this_property": ["HSE06 single point (6 atoms, 64 k-points): 8 s on 16 vCPUs (Intel Xeon).", "r²SCAN+SOC single point with band energies (6 atoms, 64 k-points, with a search for the band edges over many further k-points): 4 s on 16 vCPUs (AMD EPYC).", "Together these used 3.2 vCPU-minutes.", "Of these, the runs added for a study of the band edges with spin–orbit coupling (methods run: r²SCAN+SOC) used 64 vCPU-seconds.", "A calculation may also rest on runs that weren't added for it."]}}